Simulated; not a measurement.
{"formula": "Bi4SnS7", "space_group": "Cm", "property": "relaxed structure and formation energy", "method": {"name": "r²SCAN+rVV10", "program": "dft"}, "notes": ["A learned potential took the relaxation's first steps, and DFT finished it. No distortion of lower symmetry was looked for, except any that an order of spins or orbitals brings, so the crystal may be unstable against one.", "The hull is built from a list of measured and predicted phases of these elements, in the same method. Most of those were relaxed by a learned potential and then loosely by DFT, which in a few left the potential's cell as it was.", "Without spin–orbit coupling, which lowers free atoms of Tl, Pb, Bi and Po, the cohesive energy is too high.", "A label such as Bi1 counts that element's sites, in the structure's order.", "The formation energy is relative to rhombohedral Bi, grey Sn and orthorhombic S₈.", "Without spin–orbit coupling, the gap in r²SCAN+rVV10 of a compound of Pb, Bi or Po can be far wider than the real one, as it is in PbTe and Bi₂Te₃.", "With spin–orbit coupling a gap in r²SCAN+rVV10 is usually too narrow, so it needn't be nearer the real one than the gap without."], "caution": "Some of these results are doubtful; see the notes after them.", "structure": {"cell": {"a": 13.309, "b": 3.944, "c": 11.829, "beta": 103.16}, "sites": [["Bi", "2a", 0, 0, 0], ["Bi", "2a", 0.1171, 0, 0.4364], ["Bi", "2a", 0.3113, 0, 0.1896], ["Bi", "2a", 0.6856, 0, 0.8164], ["Sn", "2a", 0.8733, 0, 0.5639], ["S", "2a", 0.0433, 0, 0.7807], ["S", "2a", 0.2571, 0, 0.642], ["S", "2a", 0.348, 0, 0.9546], ["S", "2a", 0.5078, 0, 0.5071], ["S", "2a", 0.6591, 0, 0.0437], ["S", "2a", 0.7468, 0, 0.349], ["S", "2a", 0.9581, 0, 0.2201]], "relaxed_in": "r²SCAN+rVV10", "before_relaxation": {"source": "a calculated one from the Alexandria database", "space_group": "Cm", "cell": {"a": 13.541, "b": 3.978, "c": 11.943, "beta": 102.56}, "sites": [["Bi", "2a", 0, 0, 0], ["Bi", "2a", 0.1169, 0, 0.4363], ["Bi", "2a", 0.3115, 0, 0.1877], ["Bi", "2a", 0.6859, 0, 0.8194], ["Sn", "2a", 0.8715, 0, 0.5608], ["S", "2a", 0.0463, 0, 0.7815], ["S", "2a", 0.2552, 0, 0.6384], ["S", "2a", 0.3494, 0, 0.9552], ["S", "2a", 0.5098, 0, 0.5082], ["S", "2a", 0.6579, 0, 0.0436], ["S", "2a", 0.7474, 0, 0.3486], ["S", "2a", 0.9557, 0, 0.2195]]}}, "values": {"formation_energy_eV_per_atom": -0.416, "energy_above_hull_meV_per_atom": 49, "cohesive_energy_eV_per_atom": 3.35, "band_gap_eV": 0.53, "gap_is_direct": false, "least_direct_gap_eV": 0.59, "density_g_per_cm3": 6.48, "volume_Å3_per_atom": 25.19, "magnetic_order": "none", "formation_energy_with_spin_orbit_eV_per_atom": -0.312, "band_gap_with_spin_orbit_eV": 0.0, "states_at_fermi_level_with_spin_orbit_per_eV_per_atom": null, "dimensions_of_bonding": 3, "is_polar": true, "nearest_neighbours_Å": {"Bi–S": 2.69, "Sn–S": 2.71}, "neighbours": {"Bi1 and Bi2": "6 S at 2.69 to 2.96 Å [BiS₆ octahedron, angles 82 to 97°]", "Bi3": "7 S at 2.74 to 3.06 Å", "Bi4": "7 S at 2.70 to 3.15 Å", "Sn": "6 S at 2.71 to 3.01 Å [SnS₆ octahedron, uneven bonds, angles 79 to 95°]", "S1": "3 Bi (2 at 2.70 and 1 at 2.78 Å) and 1 Sn at 3.01 Å", "S2": "3 Bi (1 at 2.71 and 2 at 3.15 Å) and 2 Sn at 2.79 Å", "S3 and S5": "5 Bi at 2.79 to 3.10 Å", "S4": "2 Bi at 2.69 Å and 2 Sn at 2.84 Å", "S6": "1 Sn at 2.71 Å and 4 Bi (2 at 2.96 and 2 at 2.99 Å)", "S7": "4 Bi (2 at 2.74, 1 at 2.78 and 1 at 2.93 Å)"}, "shortest_distances_of_other_pairs_Å": {"Bi–Sn": 3.88, "Bi–Bi": 3.94, "Sn–Sn": 3.94}, "lowest_mixture_of_other_formulas": [{"formula": "Bi2S3", "space_group": "Pnma", "share_of_atoms": 0.833, "formation_energy_eV_per_atom": -0.454, "structure_is_from": "the Materials Project"}, {"formula": "SnS", "space_group": "Pnma", "share_of_atoms": 0.167, "formation_energy_eV_per_atom": -0.522, "structure_is_from": "the Materials Project"}], "energy_above_that_mixture_meV_per_atom": 49}, "notes_on_the_results": {"notes": ["The values with spin–orbit coupling rest on a further run, with no atom moved. All the others leave it out. In our tests on four compounds of Pb, formation energies lay 0.12 eV per atom below measured enthalpies on average without the coupling, and 0.03 below with it. Its states at the Fermi level have no value with spin–orbit coupling, since the mesh of k-points doesn't resolve so few.", "With a gap as narrow as this crystal's, r²SCAN+rVV10 can put the wrong valley lowest, as it does in Ge.", "Through its 6 to 7 S, each Bi shares faces with 0 to 2 Bi, edges with 3 to 8 Bi and 0 to 3 Sn, and corners with 4 to 7 Bi and 1 to 4 Sn. Through its 6 S, Sn shares edges with 4 Bi and 2 Sn, and corners with 9 Bi.", "Another structure of this formula, one built by analogy with a form of SnSb₄S₇, in space group P2_1/m, lies 23 meV per atom below the crystal. That structure has a formation energy of −0.439 eV per atom and 25.4 Å³ per atom, and is listed with 24 atoms in its primitive cell. On its own mesh of k-points, that structure's gap is 0.9 eV in r²SCAN+rVV10 (a full calculation, which looks between those k-points, may find it up to 1 eV narrower, or closed).", "No moments survive from a start with parallel spins.", "The band gap is indirect, from a point near k = (0.68, 0.04, 0.11) to a point near k = (0.95, 0, 0.16). At their nearest, the two edges' k-points lie 0.15 Å⁻¹ apart. The least direct gap lies at a point near k = (0.88, 0, 0.13). Here k is in the reciprocal axes of the conventional cell.", "With spin–orbit coupling it has no gap, as the valence and conduction bands overlap by at least 0.04 eV."], "on_the_method": {"known_error": "On compounds with a large volume per atom in our tests, it missed measured formation enthalpies by 0.06 eV per atom and volumes by 1.7% on average. Its competing phases and elements may have used any of our builds. Put on one zero, their energies agreed within 0.13 meV per atom in nine of ten, but about one magnetic run in fifty ended in another state."}}, "run_times": {"relaxation_and_ground_state": ["The learned potential PET-MAD, first guess at the structure, which DFT may not use (12 atoms): 10 s on 4 vCPUs (AMD EPYC).", "r²SCAN+rVV10 single point, 2 runs (12 atoms): 17 s (36 k-points, spin-polarised) and 19 s (60 k-points) on 4 vCPUs (AMD EPYC).", "r²SCAN+rVV10 relaxation, 2 runs (12 atoms): 15 s (150 k-points, 4 steps) and 40 s (80 k-points, 10 steps) on 16 vCPUs (AMD EPYC).", "r²SCAN+rVV10 single point with band energies, 5 runs (12 atoms, 80 k-points): from 6 s (bands at 30 k-points) to 21 s (bands at 141 k-points) on 16 vCPUs (AMD EPYC), summing to 62 s.", "r²SCAN+rVV10+SOC single point with band energies (12 atoms, 60 k-points, bands at 13 k-points): 19 s on 16 vCPUs (AMD EPYC).", "r²SCAN+rVV10+SOC single point with density of states (12 atoms, 96 k-points, 768-point k-mesh for the density of states): 4.4 min on 16 vCPUs (Intel Xeon).", "Together these used 1.8 vCPU-hours."]}}